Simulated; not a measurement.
{"series": "Grain boundaries in Cu (fcc): the misorientation of the (114) twin, on other planes through [1-10]", "what_changes": "the plane's inclination to (114)", "about": "These values are gathered from the members' own records, and the series may have further members that aren't given here. A pair of members is compared in the methods that have both. The methods disagree on it if two put it in opposite orders, each by more than any stated margin, and it's otherwise too close to tell if one is within that margin. Signs are counted likewise. A percentage is null where the mean size is within the margin. Agreement between methods doesn't show that they're right.", "quantities": [{"quantity": "the boundary's energy, in J/m²", "methods_and_checks": ["DFT at 0 K in the DFT code, on the lowest form that a search with potentials found, but for any that was set aside. r²SCAN relaxed it, and PBEsol and RPBE are single points, scaled to their own bulk volumes. The parted faces keep the boundary's repeat, with no larger reconstruction, and may keep part of the boundary. This sort missed its lab check, of clean boundaries in metals. The median of three of our higher-energy boundaries stood for a polycrystal. The energies were measured hot, and ours are at 0 K. Works of separation are unchecked."], "members": [{"member": "0.0°, Σ9 (114)[1-10] symmetric tilt boundary", "note": "Few or none of the search's random starts led straight to this form, so a lower one may well exist. The grains are distorted even in their middles (an atom's neighbours lie up to 0.14 Å from their places), so the two boundaries interact. ", "r²SCAN": 0.664, "PBEsol": 0.683, "RPBE": 0.54}, {"member": "13.3°, Σ9 (5 5 11)/(1 1 13)[1-10] asymmetric tilt boundary", "note": "The grains are distorted even in their middles (an atom's neighbours lie up to 0.16 Å from their places), so the two boundaries interact. ", "r²SCAN": 0.684, "PBEsol": 0.71, "RPBE": 0.554}, {"member": "35.3°, Σ9 (111)/(-1-15)[1-10] asymmetric tilt boundary", "note": "A lower candidate was set aside, since its grains had distorted to their middles or its relaxation hadn't ended. The grains are distorted even in their middles (an atom's neighbours lie up to 0.14 Å from their places), so the two boundaries interact. ", "r²SCAN": 0.731, "PBEsol": 0.754, "RPBE": 0.591}, {"member": "54.7°, Σ9 (552)/(-1-12)[1-10] asymmetric tilt boundary", "note": "The grains are distorted even in their middles (an atom's neighbours lie up to 0.19 Å from their places), so the two boundaries interact. ", "r²SCAN": 0.834, "PBEsol": 0.861, "RPBE": 0.676}, {"member": "64.8°, Σ9 (771)/(-5-57)[1-10] asymmetric tilt boundary", "note": "A lower candidate was set aside, since its grains had distorted to their middles or its relaxation hadn't ended. The grains are distorted even in their middles (an atom's neighbours lie up to 0.19 Å from their places), so the two boundaries interact. ", "r²SCAN": 0.826, "PBEsol": 0.855, "RPBE": 0.673}, {"member": "74.2°, Σ9 (11 11 -1)/(-1-11)[1-10] asymmetric tilt boundary", "r²SCAN": 0.891, "PBEsol": 0.933, "RPBE": 0.722}, {"member": "90.0°, Σ9 (221)[1-10] symmetric tilt boundary", "r²SCAN": 0.876, "PBEsol": 0.931, "RPBE": 0.714}], "agreement": {"margin": 0.02, "all methods": {"on_each_member's_sign": {"agree": 7, "disagree": 0}, "on_each_pair's_order": {"agree": 18, "disagree": 0, "too_close_to_tell": 3}}, "PBEsol against r²SCAN": {"on_each_member's_sign": {"agree": 7, "disagree": 0}, "on_each_pair's_order": {"agree": 18, "disagree": 0, "too_close_to_tell": 3}, "mean_difference": 0.0316, "mean_absolute_difference_as_percent_of_the_mean_size": 4.0, "mean_absolute_difference_in_changes_between_members_as_percent_of_their_mean_size": 12.8}, "RPBE against r²SCAN": {"on_each_member's_sign": {"agree": 7, "disagree": 0}, "on_each_pair's_order": {"agree": 18, "disagree": 0, "too_close_to_tell": 3}, "mean_difference": -0.148, "mean_absolute_difference_as_percent_of_the_mean_size": 18.8, "mean_absolute_difference_in_changes_between_members_as_percent_of_their_mean_size": 18.6}}}, {"quantity": "the work of separation, in J/m²", "methods_and_checks": ["DFT at 0 K in the DFT code, on the lowest form that a search with potentials found, but for any that was set aside. r²SCAN relaxed it, and PBEsol and RPBE are single points, scaled to their own bulk volumes. The parted faces keep the boundary's repeat, with no larger reconstruction, and may keep part of the boundary. This sort missed its lab check, of clean boundaries in metals. The median of three of our higher-energy boundaries stood for a polycrystal. The energies were measured hot, and ours are at 0 K. Works of separation are unchecked."], "members": [{"member": "0.0°, Σ9 (114)[1-10] symmetric tilt boundary", "note": "Few or none of the search's random starts led straight to this form, so a lower one may well exist. The grains are distorted even in their middles (an atom's neighbours lie up to 0.14 Å from their places), so the two boundaries interact. ", "r²SCAN": 3.12, "PBEsol": 3.29, "RPBE": 2.2}, {"member": "13.3°, Σ9 (5 5 11)/(1 1 13)[1-10] asymmetric tilt boundary", "note": "The grains are distorted even in their middles (an atom's neighbours lie up to 0.16 Å from their places), so the two boundaries interact. ", "r²SCAN": 3.0, "PBEsol": 3.15, "RPBE": 2.11}, {"member": "35.3°, Σ9 (111)/(-1-15)[1-10] asymmetric tilt boundary", "note": "A lower candidate was set aside, since its grains had distorted to their middles or its relaxation hadn't ended. The grains are distorted even in their middles (an atom's neighbours lie up to 0.14 Å from their places), so the two boundaries interact. ", "r²SCAN": 2.71, "PBEsol": 2.85, "RPBE": 1.88}, {"member": "54.7°, Σ9 (552)/(-1-12)[1-10] asymmetric tilt boundary", "note": "The grains are distorted even in their middles (an atom's neighbours lie up to 0.19 Å from their places), so the two boundaries interact. ", "r²SCAN": 2.76, "PBEsol": 2.92, "RPBE": 1.92}, {"member": "64.8°, Σ9 (771)/(-5-57)[1-10] asymmetric tilt boundary", "note": "A lower candidate was set aside, since its grains had distorted to their middles or its relaxation hadn't ended. The grains are distorted even in their middles (an atom's neighbours lie up to 0.19 Å from their places), so the two boundaries interact. ", "r²SCAN": 2.74, "PBEsol": 2.89, "RPBE": 1.9}, {"member": "74.2°, Σ9 (11 11 -1)/(-1-11)[1-10] asymmetric tilt boundary", "r²SCAN": 2.54, "PBEsol": 2.66, "RPBE": 1.75}, {"member": "90.0°, Σ9 (221)[1-10] symmetric tilt boundary", "r²SCAN": 2.66, "PBEsol": 2.78, "RPBE": 1.83}], "agreement": {"margin": 0.04, "all methods": {"on_each_member's_sign": {"agree": 7, "disagree": 0}, "on_each_pair's_order": {"agree": 18, "disagree": 0, "too_close_to_tell": 3}}, "PBEsol against r²SCAN": {"on_each_member's_sign": {"agree": 7, "disagree": 0}, "on_each_pair's_order": {"agree": 19, "disagree": 0, "too_close_to_tell": 2}, "mean_difference": 0.144, "mean_absolute_difference_as_percent_of_the_mean_size": 5.2, "mean_absolute_difference_in_changes_between_members_as_percent_of_their_mean_size": 9.7}, "RPBE against r²SCAN": {"on_each_member's_sign": {"agree": 7, "disagree": 0}, "on_each_pair's_order": {"agree": 18, "disagree": 0, "too_close_to_tell": 3}, "mean_difference": -0.849, "mean_absolute_difference_as_percent_of_the_mean_size": 30.4, "mean_absolute_difference_in_changes_between_members_as_percent_of_their_mean_size": 21.1}}}, {"quantity": "the excess volume, in Å³/Å²", "methods_and_checks": ["DFT at 0 K in the DFT code, on the lowest form that a search with potentials found, but for any that was set aside. r²SCAN relaxed it, and PBEsol and RPBE are single points, scaled to their own bulk volumes. The parted faces keep the boundary's repeat, with no larger reconstruction, and may keep part of the boundary. This sort missed its lab check, of clean boundaries in metals. The median of three of our higher-energy boundaries stood for a polycrystal. The energies were measured hot, and ours are at 0 K. Works of separation are unchecked."], "members": [{"member": "0.0°, Σ9 (114)[1-10] symmetric tilt boundary", "note": "Few or none of the search's random starts led straight to this form, so a lower one may well exist. The grains are distorted even in their middles (an atom's neighbours lie up to 0.14 Å from their places), so the two boundaries interact. ", "r²SCAN": 0.12}, {"member": "13.3°, Σ9 (5 5 11)/(1 1 13)[1-10] asymmetric tilt boundary", "note": "The grains are distorted even in their middles (an atom's neighbours lie up to 0.16 Å from their places), so the two boundaries interact. ", "r²SCAN": 0.15}, {"member": "35.3°, Σ9 (111)/(-1-15)[1-10] asymmetric tilt boundary", "note": "A lower candidate was set aside, since its grains had distorted to their middles or its relaxation hadn't ended. The grains are distorted even in their middles (an atom's neighbours lie up to 0.14 Å from their places), so the two boundaries interact. ", "r²SCAN": 0.14}, {"member": "54.7°, Σ9 (552)/(-1-12)[1-10] asymmetric tilt boundary", "note": "The grains are distorted even in their middles (an atom's neighbours lie up to 0.19 Å from their places), so the two boundaries interact. ", "r²SCAN": 0.17}, {"member": "64.8°, Σ9 (771)/(-5-57)[1-10] asymmetric tilt boundary", "note": "A lower candidate was set aside, since its grains had distorted to their middles or its relaxation hadn't ended. The grains are distorted even in their middles (an atom's neighbours lie up to 0.19 Å from their places), so the two boundaries interact. ", "r²SCAN": 0.2}, {"member": "74.2°, Σ9 (11 11 -1)/(-1-11)[1-10] asymmetric tilt boundary", "r²SCAN": 0.27}, {"member": "90.0°, Σ9 (221)[1-10] symmetric tilt boundary", "r²SCAN": 0.25}]}]}